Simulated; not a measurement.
{"formula": "Sr4BiAsO", "space_group": "I4mm", "property": "band gap", "method": {"name": "HSE06, without phonons or spin–orbit coupling, but for the values that name the coupling", "program": "dft", "known_error": "In our tests on 56 compounds of Tl, Pb or Bi, HSE06 without spin–orbit coupling missed the measured gap by 0.5 eV on average, and was usually too wide."}, "notes": ["The change that spin–orbit coupling makes to the gap is from HSE06 made self-consistent with it.", "In our tests on 16 gaps under 4 eV, HSE06 with the coupling was 0.2 eV narrower than measured on average, and it can be 1 eV narrower in an ionic crystal.", "Coordinates of k are in the reciprocal axes of the conventional cell."], "values": {"band_gap_eV": 1.66, "gap_type": "indirect", "valence_top_at": "Γ", "conduction_bottom_at": "zone-boundary point k = (0, 0, 1)", "least_direct_gap_eV": 1.72, "least_direct_gap_at": "zone-boundary point k = (0, 0, 1)", "band_gap_with_spin_orbit_eV": 1.22, "least_direct_gap_with_spin_orbit_eV": 1.26}, "structure": {"cell": {"a": 4.888, "c": 17.271}, "sites": [["Sr", "2a", 0, 0, 0], ["Sr", "2a", 0, 0, 0.3514], ["Sr", "4b", 0, 0.5, 0.1586], ["Bi", "2a", 0, 0, 0.8036], ["As", "2a", 0, 0, 0.5315], ["O", "2a", 0, 0, 0.143]], "relaxed_in": "r²SCAN+rVV10", "starting_structure": "a calculated one, made by putting other elements into a structure from the Materials Project or the Crystallography Open Database and relaxing it with the learned potential PET-OMat"}, "ground_state": {"method": "r²SCAN+rVV10", "program": "dft", "energy_above_hull_meV_per_atom": 0, "band_gap_eV": 1.42, "band_gap_with_spin_orbit_eV": 1.03, "magnetic_order": "none"}, "run_times": {"this_property": ["HSE06 single point with band energies, 2 runs (7 atoms, bands at 1 k-point): 13 s (25 k-points) and 18 s (64 k-points) on 16 vCPUs (AMD EPYC).", "HSE06+SOC single point with band energies (7 atoms, 25 k-points, bands at 1 k-point): 58 s on 16 vCPUs (AMD EPYC).", "Together these used 24 vCPU-minutes."]}}